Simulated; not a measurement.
{"material": "K(110) on MoSi-ended Mo₃Si(001) (A15 structure)", "family": "metal films on silicides and a germanide", "design": {"metal": "K(110)", "substrate": "Mo3Si(001):MoSi"}, "interface": "K(110) on MoSi-ended Mo₃Si(001) (A15 structure)", "metal_structure": "bcc", "model": "A clean film on a clean face, at 0 K. It is strained to a common cell with at least six of its atoms to a layer, and never to a smaller one or a multiple of that, even where the two lattices match, so it usually meets the face at many different sites. The work of adhesion is the work to part them, or twice the metal's surface energy if that is less. The contact angle follows from it by the Young–Dupré equation.", "method": "r²SCAN+rVV10 with PAW at 450 eV, in the DFT code. The learned potential PET-MAD searched for the face's reconstruction and the film's placing, and DFT relaxed the lowest that it found, with the ceramic's lower half held and the film's outer layers rigid. There is no dipole correction. Each material's crystal and surface energy, and an insulator's band edges, were calculated once beforehand, and aren't among this design's timed runs.", "check_against_measurements": {"summary": "No measurement of wetting was found for these crystals, so the values are unchecked. On insulating oxides and halides, the same method's changes were 0.73 J/m² off, against 0.84 for predicting none.", "properties": {}}, "warnings": ["This face's ending names its highest atoms, or an ionic crystal's highest cation, which needn't make up its whole outer plane."], "caution": "Some of these results are doubtful; see the notes after them.", "work_of_adhesion_J_per_m2": 0.26, "work_to_part_J_per_m2": 1.26, "work_to_part_before_sides_relax_J_per_m2": 1.35, "work_to_part_by_PET_MAD_J_per_m2": 0.96, "given_back_as_sides_relax_J_per_m2": {"film": 0.07, "ceramic": 0.02}, "contact_angle_degrees": 0, "metal_surface_energy_J_per_m2": 0.13, "ceramic_surface_energy_mean_of_both_faces_J_per_m2": 3.13, "first_layer_above_highest_ceramic_atom_angstrom": 2.68, "first_layer_to_nearest_ceramic_atom": {"K–Mo": {"least_angstrom": 3.49, "mean_angstrom": 3.53, "film_atoms": 6, "film_atoms_near_the_least": 6, "near_means_within_angstrom": 0.35}, "K–Si": {"least_angstrom": 3.5, "mean_angstrom": 3.63, "film_atoms": 6, "film_atoms_near_the_least": 5, "near_means_within_angstrom": 0.35}}, "in_the_top_angstrom_of_a_cell_of_the_bare_face": "1 Si and 2 Mo", "area_angstrom2": 118.8, "film_principal_strains": [0.0616, -0.0617], "angle_as_laid_between_film_shortest_in_plane_bond_and_face_shortest_repeat_degrees": 0.0, "k_mesh": [5, 1, 1], "crystals": ["Mo₃Si is indexed in Pm-3n, with a = 4.874 Å, as DFT relaxed it. It started from the Crystallography Open Database's entry 1539541, which PET-MAD relaxed first."], "structure_relaxed_by_PET_MAD": {"cell_angstrom": [[4.874, 0.0, 0.0], [0.0, 24.37, 0.0], [0.0, 0.0, 33.698]], "elements": ["Mo", "Mo", "Mo", "Mo", "Mo", "Mo", "Mo", "Mo", "Mo", "Mo", "Si", "Si", "Si", "Si", "Si", "Mo", "Mo", "Mo", "Mo", "Mo", "Mo", "Mo", "Mo", "Mo", "Mo", "Mo", "Mo", "Mo", "Mo", "Mo", "Si", "Si", "Si", "Si", "Si", "Mo", "Mo", "Mo", "Mo", "Mo", "Mo", "Mo", "Mo", "Mo", "Mo", "Mo", "Mo", "Mo", "Mo", "Mo", "Si", "Si", "Si", "Si", "Si", "Mo", "Mo", "Mo", "Mo", "Mo", "Mo", "Mo", "Mo", "Mo", "Mo", "Mo", "Mo", "Mo", "Mo", "Mo", "Si", "Si", "Si", "Si", "Si", "Mo", "Mo", "Mo", "Mo", "Mo", "K", "K", "K", "K", "K", "K", "K", "K", "K", "K", "K", "K", "K", "K", "K", "K", "K", "K", "K", "K", "K", "K", "K", "K"], "positions_angstrom": [[1.25, -0.002, 13.749], [1.261, 4.889, 13.711], [1.256, 9.751, 13.714], [1.262, 14.612, 13.712], [1.255, 19.479, 13.713], [3.618, 24.368, 13.746], [3.614, 4.887, 13.71], [3.612, 9.751, 13.712], [3.619, 14.615, 13.715], [3.611, 19.474, 13.714], [2.429, 21.926, 13.846], [2.437, 2.438, 13.84], [2.43, 7.318, 13.839], [2.432, 12.182, 13.837], [2.445, 17.046, 13.837], [4.871, 21.928, 12.813], [4.875, 2.44, 12.812], [4.872, 7.317, 12.801], [4.873, 12.184, 12.8], [4.879, 17.05, 12.8], [2.436, 20.714, 11.438], [2.437, 1.218, 11.444], [2.437, 6.094, 11.432], [2.437, 10.967, 11.433], [2.44, 15.838, 11.433], [2.434, 23.151, 11.446], [2.436, 3.654, 11.438], [2.435, 8.53, 11.434], [2.437, 13.403, 11.434], [2.437, 18.275, 11.432], [4.872, -0.0, 11.442], [4.873, 4.876, 11.422], [4.872, 9.75, 11.423], [4.874, 14.621, 11.423], [4.872, 19.495, 11.423], [0.0, 21.936, 10.324], [0.001, 2.434, 10.323], [0.001, 7.312, 10.317], [0.001, 12.184, 10.316], [0.002, 17.057, 10.317], [1.218, 0.0, 9.016], [1.218, 4.874, 9.016], [1.218, 9.748, 9.016], [1.218, 14.622, 9.016], [1.218, 19.496, 9.016], [3.656, 0.0, 9.016], [3.656, 4.874, 9.016], [3.656, 9.748, 9.016], [3.656, 14.622, 9.016], [3.656, 19.496, 9.016], [2.437, 21.933, 9.016], [2.437, 2.437, 9.016], [2.437, 7.311, 9.016], [2.437, 12.185, 9.016], [2.437, 17.059, 9.016], [4.874, 21.933, 7.788], [4.874, 2.437, 7.788], [4.874, 7.311, 7.788], [4.874, 12.185, 7.788], [4.874, 17.059, 7.788], [2.437, 20.71, 6.641], [2.437, 1.213, 6.641], [2.437, 6.087, 6.641], [2.437, 10.961, 6.641], [2.437, 15.836, 6.641], [2.437, 23.157, 6.641], [2.437, 3.661, 6.641], [2.437, 8.535, 6.641], [2.437, 13.409, 6.641], [2.437, 18.283, 6.641], [4.874, 24.37, 6.46], [4.874, 4.874, 6.46], [4.874, 9.748, 6.46], [4.874, 14.622, 6.46], [4.874, 19.496, 6.46], [0.002, 21.933, 5.5], [0.002, 2.436, 5.5], [0.002, 7.31, 5.5], [0.002, 12.185, 5.5], [0.002, 17.059, 5.5], [4.858, 36.554, 16.358], [4.833, 31.861, 16.387], [4.914, 27.435, 16.443], [2.503, 24.381, 17.192], [4.803, 21.317, 16.457], [5.039, 41.288, 16.395], [4.981, 38.289, 20.658], [7.277, 34.268, 20.273], [2.428, 29.835, 20.336], [4.681, 26.003, 20.834], [6.201, 21.946, 20.75], [3.053, 17.99, 20.514], [3.088, 36.191, 24.45], [4.713, 32.129, 24.45], [6.338, 28.068, 24.45], [3.088, 24.006, 24.45], [4.713, 19.944, 24.45], [6.338, 40.253, 24.45], [4.713, 38.222, 28.198], [6.338, 34.16, 28.198], [3.088, 30.098, 28.198], [4.713, 26.037, 28.198], [6.338, 21.975, 28.198], [3.088, 17.913, 28.198]]}, "structure_relaxed_by_DFT": {"cell_angstrom": [[4.874, 0.0, 0.0], [0.0, 24.37, 0.0], [0.0, 0.0, 33.698]], "elements": ["Mo", "Mo", "Mo", "Mo", "Mo", "Mo", "Mo", "Mo", "Mo", "Mo", "Si", "Si", "Si", "Si", "Si", "Mo", "Mo", "Mo", "Mo", "Mo", "Mo", "Mo", "Mo", "Mo", "Mo", "Mo", "Mo", "Mo", "Mo", "Mo", "Si", "Si", "Si", "Si", "Si", "Mo", "Mo", "Mo", "Mo", "Mo", "Mo", "Mo", "Mo", "Mo", "Mo", "Mo", "Mo", "Mo", "Mo", "Mo", "Si", "Si", "Si", "Si", "Si", "Mo", "Mo", "Mo", "Mo", "Mo", "Mo", "Mo", "Mo", "Mo", "Mo", "Mo", "Mo", "Mo", "Mo", "Mo", "Si", "Si", "Si", "Si", "Si", "Mo", "Mo", "Mo", "Mo", "Mo", "K", "K", "K", "K", "K", "K", "K", "K", "K", "K", "K", "K", "K", "K", "K", "K", "K", "K", "K", "K", "K", "K", "K", "K"], "positions_angstrom": [[1.242, 0.002, 13.758], [1.243, 4.896, 13.722], [1.243, 9.756, 13.728], [1.248, 14.62, 13.73], [1.241, 19.48, 13.72], [3.648, 24.372, 13.758], [3.646, 4.897, 13.726], [3.652, 9.755, 13.73], [3.655, 14.617, 13.729], [3.647, 19.479, 13.722], [2.441, 21.926, 13.831], [2.445, 2.449, 13.831], [2.443, 7.327, 13.82], [2.444, 12.188, 13.823], [2.445, 17.05, 13.822], [4.878, 21.934, 12.84], [4.88, 2.439, 12.84], [4.88, 7.321, 12.826], [4.882, 12.187, 12.83], [4.882, 17.054, 12.826], [2.44, 20.72, 11.423], [2.441, 1.224, 11.431], [2.44, 6.101, 11.419], [2.442, 10.973, 11.42], [2.442, 15.845, 11.419], [2.441, 23.149, 11.431], [2.441, 3.653, 11.424], [2.441, 8.529, 11.418], [2.442, 13.4, 11.42], [2.442, 18.272, 11.418], [4.878, 0.001, 11.433], [4.877, 4.876, 11.418], [4.879, 9.752, 11.42], [4.88, 14.621, 11.421], [4.878, 19.498, 11.416], [0.002, 21.937, 10.341], [0.002, 2.436, 10.341], [0.002, 7.314, 10.332], [0.003, 12.186, 10.333], [0.004, 17.058, 10.332], [1.218, 0.0, 9.016], [1.218, 4.874, 9.016], [1.218, 9.748, 9.016], [1.218, 14.622, 9.016], [1.218, 19.496, 9.016], [3.656, 0.0, 9.016], [3.656, 4.874, 9.016], [3.656, 9.748, 9.016], [3.656, 14.622, 9.016], [3.656, 19.496, 9.016], [2.437, 21.933, 9.016], [2.437, 2.437, 9.016], [2.437, 7.311, 9.016], [2.437, 12.185, 9.016], [2.437, 17.059, 9.016], [4.874, 21.933, 7.788], [4.874, 2.437, 7.788], [4.874, 7.311, 7.788], [4.874, 12.185, 7.788], [4.874, 17.059, 7.788], [2.437, 20.71, 6.641], [2.437, 1.213, 6.641], [2.437, 6.087, 6.641], [2.437, 10.961, 6.641], [2.437, 15.836, 6.641], [2.437, 23.157, 6.641], [2.437, 3.661, 6.641], [2.437, 8.535, 6.641], [2.437, 13.409, 6.641], [2.437, 18.283, 6.641], [4.874, 24.37, 6.46], [4.874, 4.874, 6.46], [4.874, 9.748, 6.46], [4.874, 14.622, 6.46], [4.874, 19.496, 6.46], [0.002, 21.933, 5.5], [0.002, 2.436, 5.5], [0.002, 7.31, 5.5], [0.002, 12.185, 5.5], [0.002, 17.059, 5.5], [4.872, 36.542, 16.356], [4.891, 31.765, 16.351], [4.916, 27.369, 16.398], [2.498, 24.393, 17.176], [4.85, 21.372, 16.408], [4.896, 41.3, 16.351], [5.012, 38.297, 20.61], [7.25, 34.232, 20.246], [2.447, 29.841, 20.3], [4.636, 26.003, 20.84], [6.199, 21.948, 20.754], [3.021, 17.992, 20.464], [3.089, 36.192, 24.467], [4.714, 32.13, 24.467], [6.339, 28.068, 24.467], [3.089, 24.006, 24.467], [4.714, 19.945, 24.467], [6.339, 40.253, 24.467], [4.714, 38.222, 28.216], [6.339, 34.161, 28.216], [3.089, 30.099, 28.216], [4.714, 26.037, 28.216], [6.339, 21.976, 28.216], [3.089, 17.914, 28.216]]}, "work_of_adhesion_is_capped": "The calculated work to part is larger than the metal's own work of cohesion, so the work of adhesion is the latter. The work to part is the interface's, and a margin of under about 0.1 J/m² doesn't settle which would break first.", "notes_on_the_results": {"warnings": ["The first layer's atoms have moved sideways against one another by 1.3 Å in rms, so that layer has turned or rearranged under the rest of the film, and the results are for that structure. In PET-MAD this placing takes 0.96 J/m² to part, against a median of 0.95 for all 16."]}, "run_times": ["search of a film's placings with PET-MAD (104 atoms): 73 s on 16 vCPUs (AMD EPYC).", "r²SCAN+rVV10 relaxation of a slab, 5 runs (24 to 104 atoms): 60 to 432 s each on 16 vCPUs (AMD EPYC, Intel Xeon)."]}